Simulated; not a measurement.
{"formula": "YbTe", "space_group": "Fm-3m", "property": "relaxed structure and ground state", "method": {"name": "revPBE+D3", "program": "dft", "in_general": "The crystal is relaxed with density functional theory in a plane-wave PAW code, using revPBE+D3, with spin. That is revPBE, a GGA functional, with the D3(BJ) correction for dispersion forces. DFT starts from a learned potential's guess (PET-MAD or PET-OMat) where that lies near the starting structure, and from the starting structure too where the guess goes far. A few collinear magnetic orders are tried wherever a moment survives, and the relaxation keeps the starting symmetry unless such an order lowers it. All this is at 0 K, for perfectly ordered crystals, without zero-point energy, spin–orbit coupling or a Hubbard U."}, "notes": ["Yb's 4f electrons are in the valence. Functionals often place such levels poorly, and we haven't tested revPBE+D3 on them."], "values": {"volume_Å3_per_atom": 29.13, "density_g_per_cm3": 8.57, "formation_energy_eV_per_atom": -1.583, "band_gap_eV": 0.0, "magnetic_order": "none"}, "structure": {"cell": {"a": 6.154}, "sites": [["Yb", "4a", 0, 0, 0], ["Te", "4b", 0.5, 0.5, 0.5]], "relaxed_in": "revPBE+D3", "starting_structure": "a measured one from the Crystallography Open Database", "before_relaxation": {"space_group": "Fm-3m", "cell": {"a": 6.366}, "sites": [["Yb", "4a", 0, 0, 0], ["Te", "4b", 0.5, 0.5, 0.5]]}}, "measured": ["Measured at an unlisted temperature: a = 6.366 Å (Colloques Internationaux du Centre National de la Recherche Scientifique 157, 397, 1967; COD 1540129). The relaxed volume is 9.7% smaller."], "notes_on_the_results": {"notes": ["Relaxed YbTe: space group Fm-3m, 2 atoms in the primitive cell, 29.13 Å³ per atom, 8.57 g/cm³", "Neighbours: Yb has 6 Te at 3.08 Å [YbTe₆ octahedron]. Te has 6 Yb at 3.08 Å.", "Formation energy: −1.583 eV per atom, from fcc Yb (space group Fm-3m) and trigonal Te (space group P3_121).", "Magnetism: no moments. No lower state came from starting with parallel spins.", "Band gap (revPBE+D3): none, so it is a metal. The density of states at the Fermi level, averaged over about 0.1 eV, is 0.45 per eV per atom."]}, "run_times": {"this_calculation": ["revPBE+D3 single point, 4 runs (2 atoms): from 1 s (1,024 k-points, light settings) to 4 s (1,024 k-points, spin-polarised, light settings) on 4 vCPUs (Intel Xeon), summing to 9 s.", "revPBE+D3 relaxation, 2 runs (2 atoms): 6 s (11×11×11 k-mesh, 5 steps) and 7 s (15×15×15 k-mesh, 3 steps) on 4 vCPUs (Intel Xeon).", "revPBE+D3 single point with band energies (2 atoms, 9×9×9 k-mesh, bands at 132 k-points): 2 s on 4 vCPUs (Intel Xeon).", "s-dftd3, D3 dispersion energies at several volumes (2 atoms): 1 s on 4 vCPUs (AMD EPYC).", "Together these used 1.7 vCPU-minutes."]}}